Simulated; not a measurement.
{"formula": "Cu3NbTe3Se", "space_group": "R3m", "property": "band gap under pressure", "method": {"name": "r²SCAN+rVV10, from cells of slightly less and more volume with the shape and atoms relaxed, at 0 K", "program": "dft", "known_error": "In our tests of r²SCAN on nine mostly stiff crystals without moments, the gap's dE/d ln V was on average 1.0 eV from the measured one and its dE/dP 7 meV per GPa, though a soft crystal's error per GPa can be many times that."}, "notes": ["The slopes leave out spin–orbit coupling, which can change them.", "The remaining notes are on the crystal's structure and ground state.", "r²SCAN+rVV10 puts Cu's and Ag's filled d levels too high, so such a compound's gap is typically 0.6 to 1.1 eV too narrow, and can close."], "values": {"gap_slope_with_pressure_meV_per_GPa": -33.1, "gap_slope_with_log_volume_eV": 1.29, "least_direct_gap_slope_with_log_volume_eV": 1.58, "hydrostatic_bulk_modulus_GPa": 38.9}, "structure": {"cell": {"a": 8.211, "c": 10.215}, "sites": [["Cu", "9b", 0.1641, 0.8359, 0], ["Nb", "3a", 0, 0, 0.1675], ["Te", "9b", 0.1757, 0.8243, 0.2538], ["Se", "3a", 0, 0, 0.9278]], "relaxed_in": "r²SCAN+rVV10", "starting_structure": "a calculated one from the Open Quantum Materials Database"}, "ground_state": {"method": "r²SCAN+rVV10", "program": "dft", "energy_above_hull_meV_per_atom": 2, "band_gap_eV": 1.02, "band_gap_with_spin_orbit_eV": 0.98, "magnetic_order": "none"}, "notes_on_the_results": {"notes": ["With 2% less and more volume (steps of 0.02 in ln V), and the shape and atoms relaxed, the pressure changes by +0.81 and −0.74 GPa, which is a bulk modulus of 38.9 GPa. Each 1% of volume changes a by 0.30% and c by 0.40%.", "The r²SCAN+rVV10 gap changes by −27 meV when squeezed and by +25 meV when stretched, so dE/d ln V is 1.29 eV and dE/dP is −33.1 meV per GPa.", "The least direct gap changes by −33 meV when squeezed and by +30 meV when stretched, so its dE/d ln V is 1.58 eV and its dE/dP is −40.6 meV per GPa."]}, "run_times": {"this_property": ["r²SCAN+rVV10 relaxation in a fixed cell, 5 runs (8 atoms, 200 k-points): from 8 s (1 step) to 15 s (5 steps) on 16 vCPUs (AMD EPYC), summing to 60 s.", "r²SCAN+rVV10 single point with band energies, 3 runs (8 atoms, 54 k-points, bands at 28 k-points): 14 to 18 s each on 4 vCPUs (AMD EPYC), summing to 46 s.", "Together these used 19 vCPU-minutes."]}}